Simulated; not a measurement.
{"formula": "PbI2", "space_group": "P-3m1", "property": "relaxed structure and formation energy", "method": {"name": "r²SCAN+rVV10", "program": "dft", "known_error": "On layered crystals in our tests, it missed measured formation enthalpies by 0.08 eV per atom and volumes by 1.9% on average. Its competing phases and elements may have used any of our builds. Put on one zero, their energies agreed within 0.13 meV per atom in nine of ten, but about one magnetic run in fifty ended in another state."}, "notes": ["A learned potential took the relaxation's first steps, and DFT finished it. No distortion of lower symmetry was looked for, except any that an order of spins or orbitals brings, so the crystal may be unstable against one.", "The values with spin–orbit coupling rest on a further run, with no atom moved. All the others leave it out. In our tests on four compounds of Pb, formation energies lay 0.12 eV per atom below measured enthalpies on average without the coupling, and 0.03 below with it.", "The hull is built from a list of measured and predicted phases of these elements, in the same method. Most of those were relaxed by a learned potential and then loosely by DFT, which in a few left the potential's cell as it was.", "Without spin–orbit coupling, which lowers free atoms of Tl, Pb, Bi and Po, the cohesive energy is too high.", "The formation energy is relative to fcc Pb and solid I₂.", "The list of phases keeps few compounds that are far from stable, so others may well be bound, and the lowest mixture would then be lower.", "Without spin–orbit coupling, the gap in r²SCAN+rVV10 of a halide of Tl or Pb is typically about 10% too narrow.", "With spin–orbit coupling a gap in r²SCAN+rVV10 is usually too narrow, so it needn't be nearer the real one than the gap without."], "caution": "Some of these results are doubtful; see the notes after them.", "values": {"formation_energy_eV_per_atom": -0.732, "energy_above_hull_meV_per_atom": 0, "cohesive_energy_eV_per_atom": 2.74, "band_gap_eV": 2.58, "gap_is_direct": true, "least_direct_gap_eV": 2.58, "density_g_per_cm3": 6.03, "volume_Å3_per_atom": 42.34, "magnetic_order": "none", "formation_energy_with_spin_orbit_eV_per_atom": -0.645, "band_gap_with_spin_orbit_eV": 1.72, "least_direct_gap_with_spin_orbit_eV": 1.72, "dimensions_of_bonding": 2, "is_polar": false, "nearest_neighbours_Å": {"Pb–I": 3.24}, "neighbours": {"Pb": "6 I at 3.24 Å [PbI₆ octahedron]", "I": "3 Pb at 3.24 Å"}, "lowest_mixture_of_other_formulas": [{"formula": "I2", "share_of_atoms": 0.667}, {"formula": "Pb", "share_of_atoms": 0.333}], "energy_above_that_mixture_meV_per_atom": -732}, "measured": ["Measured at an unlisted temperature: a = 4.555 Å and c = 6.977 Å (Wyckoff, Crystal Structures, volume 1, 1963; COD 9009114). The relaxed volume is 1.3% larger. In the measured cell, the relaxed fractional coordinates put every atom within 0.02 Å of its measured place.", "The measured enthalpy of formation is −0.606 eV per atom, taken here to be of the form with space group P-3m1 (quoted by Nagabhushana et al., Proceedings of the National Academy of Sciences of the United States of America, 2016).", "The measured band gap is 2.55 eV, a direct gap, at about 4 K, from the exciton series, taken here to be of the form with space group P-3m1 (quoted by Toulouse et al., arXiv:1408.1942, 2014).", "The measured binding energy of the exciton is about 0.055 eV, at about 4 K, from the exciton series (quoted by Toulouse et al., arXiv:1408.1942, 2014).", "The measured heat capacity is 25.8 J/(K·mol of atoms), at 298 K (quoted by the CRC Handbook of Chemistry and Physics, 2000).", "The measured standard entropy is 58.3 J/(K·mol of atoms), at 298 K (quoted by the CRC Handbook of Chemistry and Physics, 2000).", "The measured static permittivity is 26.4, in the basal plane (quoted by Pedesseau et al., European Materials Research Society Spring Meeting, 2012).", "A measured enthalpy of formation is usually for about 298 K, and from the elements in their standard states. It includes zero-point motion and the heat that the compound and its elements take up from 0 K, which a calculated formation energy leaves out.", "A measured gap includes the effects of vibrations and of spin–orbit coupling, which usually narrow it, and an optical one is lower again by the exciton's binding. Where the gap is indirect, a value that isn't said to be direct or indirect may be the lowest direct gap.", "Measured: band gap 2.32 eV (hexagonal, 298 K).", "Measured: band gap 2.4 eV (approximate).", "Measured: band gap 2.5 eV (earlier measurements by other methods).", "Measured: band gap 2.57 eV (hexagonal).", "Measured: band gap 2.34 eV (298 K).", "Measured: cohesive energy 2.02 eV per atom (heats of formation).", "Measured: cohesive energy 1.97 eV per atom.", "Measured: density 6.16 g/cm³ (2H).", "Measured: density 6.2 g/cm³ (300 K).", "Measured: density 6160 kg/m³ (hexagonal, 298 K).", "Measured: formation enthalpy -0.6063 eV/atom (standard enthalpy quoted from a thermochemical table).", "Measured: formation enthalpy -41.77 kcal/mol (298 K).", "Measured: formation enthalpy -41.92 kcal/mol (CdI2 type, 298 K).", "Measured: volume 41.79 Å³/atom (diffraction)."], "structure": {"cell": {"a": 4.56, "c": 7.053}, "sites": [["Pb", "1a", 0, 0, 0], ["I", "2d", "1/3", "2/3", 0.2667]], "relaxed_in": "r²SCAN+rVV10", "before_relaxation": {"source": "a measured one from the Crystallography Open Database", "space_group": "P-3m1", "cell": {"a": 4.555, "c": 6.977}, "sites": [["Pb", "1a", 0, 0, 0], ["I", "2d", "1/3", "2/3", 0.265]]}}, "notes_on_the_results": {"notes": ["Through its 6 I, Pb shares edges with 6 Pb.", "The strongest bonds, judged by their lengths, form layers, and the shortest contact between those is I–I at 4.21 Å.", "Another structure of this formula, one from the Materials Project in space group R-3m, is level with the crystal, and has nearly the same volume.", "The relaxed crystal is itself among the listed phases, and the Materials Project or the COD lists a sample in its space group.", "No moments survive from a start with parallel spins.", "The band gap is direct, at A."]}, "run_times": {"relaxation_and_ground_state": ["r²SCAN+rVV10 single point, 2 runs (3 atoms): 5 s (75 k-points) and 7 s (100 k-points, spin-polarised) on 4 vCPUs (AMD EPYC).", "r²SCAN+rVV10 relaxation, 2 runs (3 atoms): 10 s (100 k-points, 7 steps) and 11 s (384 k-points, 4 steps) on 4 vCPUs (AMD EPYC).", "r²SCAN+rVV10 single point with band energies, 2 runs (3 atoms, 100 k-points): 6 s (bands at 7 k-points) and 7 s (bands at 68 k-points) on 4 vCPUs (AMD EPYC).", "r²SCAN+rVV10+SOC single point with band energies (3 atoms, 75 k-points, bands at 7 k-points): 7 s on 4 vCPUs (AMD EPYC).", "r²SCAN+rVV10+SOC single point with band energies (3 atoms, 75 k-points, with a search for the band edges over many further k-points): 4 s on 16 vCPUs (AMD EPYC).", "Together these used 4.6 vCPU-minutes."]}}